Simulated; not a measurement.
{"formula": "Zn2SiS4", "space_group": "I-42m", "property": "band gap under pressure", "method": {"name": "r²SCAN, from cells of slightly less and more volume with the shape and atoms relaxed, at 0 K", "program": "dft", "known_error": "In our tests of r²SCAN on nine mostly stiff crystals without moments, the gap's dE/d ln V was on average 1.0 eV from the measured one and its dE/dP 7 meV per GPa, though a soft crystal's error per GPa can be many times that."}, "notes": ["The remaining notes are on the crystal's structure and ground state.", "The gap in r²SCAN is typically 20 to 30% too narrow, by our tests."], "caution": "Some of these results are doubtful; see the notes after them.", "values": {"gap_slope_with_pressure_meV_per_GPa": 117, "gap_slope_with_log_volume_eV": -5.88, "least_direct_gap_slope_with_log_volume_eV": null, "hydrostatic_bulk_modulus_GPa": 50.3}, "structure": {"cell": {"a": 5.47, "c": 9.676}, "sites": [["Zn", "4d", 0, 0.5, 0.25], ["Si", "2a", 0, 0, 0], ["S", "8i", 0.2352, 0.2352, 0.1146]], "relaxed_in": "r²SCAN", "starting_structure": "a calculated one, made by putting other elements into a structure from the Materials Project or the Crystallography Open Database and relaxing it with the learned potential PET-OMat"}, "ground_state": {"method": "r²SCAN", "program": "dft", "energy_above_hull_meV_per_atom": 5, "band_gap_eV": 3.43, "magnetic_order": "none"}, "notes_on_the_results": {"notes": ["With 2% less and more volume (steps of 0.02 in ln V), and the shape and atoms relaxed, the pressure changes by +1.04 and −0.97 GPa, which is a bulk modulus of 50.3 GPa. Each 1% of volume changes a by 0.41% and c by 0.19%.", "The r²SCAN gap changes by +117 meV when squeezed and by −118 meV when stretched, so dE/d ln V is −5.88 eV and dE/dP is 116.8 meV per GPa.", "The least direct gap changes by +84 meV when squeezed and by −126 meV when stretched. Those make no single slope. The squeezed side alone gives a dE/d ln V of −4.21 eV and the stretched side −6.28, and neither counts as a result."]}, "run_times": {"this_property": ["r²SCAN relaxation in a fixed cell, 5 runs (7 atoms, 245 k-points): from 12 s (1 step) to 20 s (4 steps) on 4 vCPUs (AMD EPYC), summing to 74 s.", "r²SCAN single point with band energies, 3 runs (7 atoms, 75 k-points, bands at 41 k-points): 7 to 14 s each on 4 vCPUs (AMD EPYC), summing to 30 s.", "Together these used 6.9 vCPU-minutes."]}}